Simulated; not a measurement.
{"series": "CdCl₂ on one layer, parallel, on a common lattice", "what_changes": "the lower layer", "about": "These values are gathered from the members' own records, and the series may have further members that aren't given here. A pair of members is compared in the methods that have both. The methods disagree on it if two put it in opposite orders, each by more than any stated margin, and it's otherwise too close to tell if one is within that margin. Signs are counted likewise. A percentage is null where the mean size is within the margin. Agreement between methods doesn't show that they're right.", "quantities": [{"quantity": "the barrier to sliding out of the lower hollow, in meV per cell"}, {"quantity": "the binding energy, in meV/Å²"}, {"quantity": "the spacing in the lower hollow, in Å", "methods_and_checks": ["Plane-wave PAW DFT in VASP, for free-standing layers with static nuclei, each in its method's own structure. Any values in HSE06 or the RPA are instead single points on the r²SCAN+rVV10 structures. Each layer's type of structure is assumed, and it may never have been made in that form. r²SCAN+rVV10's steps are 10% off measured ones in bilayers and 20% in thicker stacks, for BN and dichalcogenides. It puts MoS₂'s above those of WS₂, MoSe₂ and WSe₂, where the one study of all four puts it lowest. Barriers, binding energies and gaps weren't checked against measurements, and the one wall's width that was is 51% too large. "], "members": [{"member": "CdCl₂", "r²SCAN+rVV10": 2.978, "LDA": 2.853}, {"member": "GaSe", "r²SCAN+rVV10": 3.158, "LDA": 2.989}, {"member": "HfSe₂", "r²SCAN+rVV10": 3.093, "LDA": 2.906}, {"member": "SnSe₂", "r²SCAN+rVV10": 3.129, "LDA": 2.942}, {"member": "ZrSe₂", "r²SCAN+rVV10": 3.071, "LDA": 2.879}], "agreement": {"margin": 0.005, "all methods": {"on_each_member's_sign": {"agree": 5, "disagree": 0}, "on_each_pair's_order": {"agree": 10, "disagree": 0}}, "LDA against r²SCAN+rVV10": {"on_each_member's_sign": {"agree": 5, "disagree": 0}, "on_each_pair's_order": {"agree": 10, "disagree": 0}, "mean_difference": -0.172, "mean_absolute_difference_as_percent_of_the_mean_size": 5.6, "mean_absolute_difference_in_changes_between_members_as_percent_of_their_mean_size": 36.4}}}, {"quantity": "the gap in the hollow that is lower in r²SCAN+rVV10, in eV", "methods_and_checks": ["Plane-wave PAW DFT in VASP, for free-standing layers with static nuclei, each in its method's own structure. Any values in HSE06 or the RPA are instead single points on the r²SCAN+rVV10 structures. Each layer's type of structure is assumed, and it may never have been made in that form. r²SCAN+rVV10's steps are 10% off measured ones in bilayers and 20% in thicker stacks, for BN and dichalcogenides. It puts MoS₂'s above those of WS₂, MoSe₂ and WSe₂, where the one study of all four puts it lowest. Barriers, binding energies and gaps weren't checked against measurements, and the one wall's width that was is 51% too large. "], "members": [{"member": "CdCl₂", "r²SCAN+rVV10": 4.451, "LDA": 3.708, "HSE06": 5.22}, {"member": "GaSe", "r²SCAN+rVV10": 2.208, "LDA": 1.79, "HSE06": 2.651}, {"member": "HfSe₂", "r²SCAN+rVV10": 1.005, "LDA": 0.374, "HSE06": 1.361}, {"member": "SnSe₂", "r²SCAN+rVV10": 1.114, "LDA": 0.703, "HSE06": 1.486}, {"member": "ZrSe₂", "r²SCAN+rVV10": 0.857, "LDA": 0.288, "HSE06": 1.219}]}, {"quantity": "the size of the change in the potential's step between the two hollow stackings, in mV", "methods_and_checks": ["Plane-wave PAW DFT in VASP, for free-standing layers with static nuclei, each in its method's own structure. Any values in HSE06 or the RPA are instead single points on the r²SCAN+rVV10 structures. Each layer's type of structure is assumed, and it may never have been made in that form. r²SCAN+rVV10's steps are 10% off measured ones in bilayers and 20% in thicker stacks, for BN and dichalcogenides. It puts MoS₂'s above those of WS₂, MoSe₂ and WSe₂, where the one study of all four puts it lowest. Barriers, binding energies and gaps weren't checked against measurements, and the one wall's width that was is 51% too large. "], "members": [{"member": "GaSe", "r²SCAN+rVV10": 4.7, "LDA": 9.5, "HSE06-D3(BJ)": 5.9}, {"member": "HfSe₂", "r²SCAN+rVV10": 37.9, "LDA": 60.0, "HSE06-D3(BJ)": 32.9}, {"member": "SnSe₂", "r²SCAN+rVV10": 19.9, "LDA": 30.1, "HSE06-D3(BJ)": 19.8}, {"member": "ZrSe₂", "r²SCAN+rVV10": 40.2, "LDA": 65.6, "HSE06-D3(BJ)": 34.6}], "agreement": {"margin": 1.0, "all methods": {"on_each_member's_sign": {"agree": 4, "disagree": 0}, "on_each_pair's_order": {"agree": 6, "disagree": 0}}, "LDA against r²SCAN+rVV10": {"on_each_member's_sign": {"agree": 4, "disagree": 0}, "on_each_pair's_order": {"agree": 6, "disagree": 0}, "mean_difference": 15.6, "mean_absolute_difference_as_percent_of_the_mean_size": 60.9, "mean_absolute_difference_in_changes_between_members_as_percent_of_their_mean_size": 59.2}, "HSE06-D3(BJ) against r²SCAN+rVV10": {"on_each_member's_sign": {"agree": 4, "disagree": 0}, "on_each_pair's_order": {"agree": 6, "disagree": 0}, "mean_difference": -2.38, "mean_absolute_difference_as_percent_of_the_mean_size": 11.6, "mean_absolute_difference_in_changes_between_members_as_percent_of_their_mean_size": 20.3}}}]}